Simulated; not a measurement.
{"material": "HfN on Ge(111)", "family": "metallic compounds on silicon and germanium", "design": {"semiconductor": "Ge", "face": "(111)", "contact": "HfN"}, "name": "HfN on Ge(111)", "semiconductor": "Ge", "semiconductor_face": "(111)", "contact": "HfN", "contact_structure": "rock salt", "contact_space_group": "Fm-3m", "spin": "none, so any magnetic order is left out", "terminating_element": null, "segregated_element": null, "method": "Periodic cells of alternating semiconductor and contact, each with two interfaces and its own orientation of the contact, which takes the strain. The learned potential PET-MAD chose each cell's endings and arrangement. Our DFT code then relaxed all but the semiconductor's middle in r²SCAN (PAW, 480 eV). A barrier joins r²SCAN's Fermi level to the bulk's HSE06 band edges through the electrostatic potential in that middle, with spin–orbit coupling in the valence edge. It and the interface energy are means of the cell's two interfaces. The interface energy is against the bulk semiconductor and the strained contact, whose strain energy is the learned potential's, at the chemical potentials given, which are in the middle of any range that is left free, and against the pure element for any added atoms. That with no reservoir has each cell at the potentials that favour it least, of those that the two crystals allow. A relaxation has settled once its forces are under 0.12 eV/Å and the next step promises under 0.03 eV, or once they are under 0.35 eV/Å and two steps have gained under 0.03 eV.", "check_against_measurements": {"summary": "This method failed its comparison with measurements on such contacts. Against published barriers of 12 compound contacts on Si and Ge, half of them sputtered nitrides and most with one reading, it was 0.30 eV off (root mean square). The difference between two contacts was 0.36 eV off, which is worse than the 0.26 eV of predicting none, and had the right sign in only 7 of 18 pairs that differ by 0.2 eV or more. Three of the nitrides, including the worst miss, had an amorphous layer at the interface, which the calculation lacks, but it fails without them too. SiGe and interface energies are unchecked. So these values are this method's, and aren't known to be a real contact's.", "properties": {}}, "known_limit": "In the comparison with measurements, six of the seven contacts on Ge whose electron barriers were calculated under 0.35 eV measure 0.49 to 0.60 eV. So a low calculated electron barrier on Ge, or a high one for holes, is probably not a real contact's.", "notes": ["with one cell, the barrier is that of the arrangement found, and another search could give a different one", "every interface is clean and at 0 K; the search lets the outer 3 to 4 Å of each crystal mix, which for a reactive metal can take up most or all of the contact, as that may be only 11 Å thick", "the search is short and can miss the lowest arrangement, and the barriers have no image lowering or band bending", "the k-mesh is shifted to leave out the zone's centre, so states at a band's very edge aren't sampled; a negative barrier means that the Fermi level lies in the band, and its size is rough", "VASP supplied the band edges' small steps from the k-mesh to the true extrema, and the spin–orbit shift"], "electron_barrier_eV": 0.33, "hole_barrier_eV": 0.32, "hse06_band_gap_eV": 0.65, "interface_energy_J_per_m2": 1.69, "interface_energy_with_no_reservoir_J_per_m2": 1.69, "values_are": "means over the cells", "cells_without_a_result": 0, "barrier_standard_error_eV": 0.14, "barrier_standard_error_is": "from the 0.14 eV by which such a contact's cells usually scatter", "chemical_potentials_against_the_elements_eV": {"Ge": 0.0, "Hf": -1.88, "N": -1.88}, "cells": [{"contact_face": "(111)", "contact_strains_percent": [-4.2, -4.2], "area_angstrom2": 97.6, "formula": "Ge112Hf60N60", "electron_barrier_eV": 0.33, "hole_barrier_eV": 0.32, "interface_energy_J_per_m2": 1.69, "k_mesh": [4, 4, 1], "largest_force_eV_per_angstrom": 0.049, "relaxation_settled": true, "thickest_mixed_layer_angstrom": 0.0, "contact_atoms": 120, "contact_atoms_over_3.6_angstrom_from_the_semiconductors": 96, "structure_from_the_learned_potential": {"lattice_angstrom": [[-2.007, 10.427, 0.0], [-8.027, -6.951, 0.0], [0.491, -1.956, 41.316]], "species": ["Hf", "Hf", "Hf", "Hf", "Hf", "Hf", "Hf", "Hf", "Hf", "Hf", "Hf", "Hf", "N", "N", "N", "N", "N", "N", "N", "N", "N", "N", "N", "N", "Hf", "Hf", "Hf", "Hf", "Hf", "Hf", "Ge", "Ge", "Ge", "Ge", "Ge", "Ge", "Ge", "Ge", "Ge", "Ge", "Ge", "Ge", "Ge", "Ge", "Ge", "Ge", "Ge", "Ge", "Ge", "Ge", "Ge", "Ge", "Ge", "Ge", "Ge", "Ge", "Ge", "Ge", "Ge", "Ge", "Ge", "Ge", "Ge", "Ge", "Ge", "Ge", "Ge", "Ge", "Ge", "Ge", "Ge", "Ge", "Ge", "Ge", "Ge", "Ge", "Ge", "Ge", "Ge", "Ge", "Ge", "Ge", "Ge", "Ge", "Ge", "Ge", "Ge", "Ge", "Ge", "Ge", "Ge", "Ge", "Ge", "Ge", "Ge", "Ge", "Ge", "Ge", "Ge", "Ge", "Ge", "Ge", "Ge", "Ge", "Ge", "Ge", "Ge", "Ge", "Ge", "Ge", "Ge", "Ge", "Ge", "Ge", "Ge", "Ge", "Ge", "Ge", "Ge", "Ge", "Ge", "Ge", "Ge", "Ge", "Ge", "Ge", "Ge", "Ge", "Ge", "Ge", "Ge", "Ge", "Ge", "Ge", "Ge", "Ge", "Ge", "Ge", "Ge", "Ge", "Ge", "Ge", "Hf", "Hf", "Hf", "Hf", "Hf", "Hf", "N", "N", "N", "N", "N", "N", "N", "N", "N", "N", "N", "N", "Hf", "Hf", "Hf", "Hf", "Hf", "Hf", "Hf", "Hf", "Hf", "Hf", "Hf", "Hf", "N", "N", "N", "N", "N", "N", "N", "N", "N", "N", "N", "N", "Hf", "Hf", "Hf", "Hf", "Hf", "Hf", "Hf", "Hf", "Hf", "Hf", "Hf", "Hf", "N", "N", "N", "N", "N", "N", "N", "N", "N", "N", "N", "N", "Hf", "Hf", "Hf", "Hf", "Hf", "Hf", "Hf", "Hf", "Hf", "Hf", "Hf", "Hf", "N", "N", "N", "N", "N", "N", "N", "N", "N", "N", "N", "N"], "cartesian_positions_angstrom": [[-2.806, 0.187, -16.689], [-6.831, 4.849, -16.671], [-8.906, -0.937, -16.664], [-3.929, 5.366, -16.655], [-7.76, -6.164, -16.626], [-5.877, -0.346, -16.619], [-2.823, 8.384, -16.579], [-6.916, -3.176, -16.56], [-4.798, 2.464, -16.548], [-1.848, 3.129, -16.473], [-7.857, 1.975, -16.477], [-3.867, -2.673, -16.451], [-4.174, -0.905, -15.438], [-4.163, 7.146, -15.442], [-1.129, -0.291, -15.43], [-5.201, 4.22, -15.42], [-5.248, -3.837, -15.412], [-7.253, -1.439, -15.392], [-2.255, 4.93, -15.39], [-8.159, -4.462, -15.282], [-3.112, 1.828, -15.25], [-9.255, 0.731, -15.197], [-8.077, 3.78, -15.19], [-6.157, 1.339, -15.105], [-2.69, 6.525, -14.196], [-6.368, -4.874, -14.084], [-1.445, 1.199, -14.086], [-7.568, 0.057, -13.987], [-4.42, 0.493, -13.966], [-6.293, 3.246, -13.955], [-2.134, -0.964, -12.225], [-6.055, 5.64, -12.219], [-5.937, -1.102, -12.014], [-4.077, 2.401, -11.988], [-8.052, 2.273, -11.978], [-1.616, 5.781, -11.877], [-8.043, -4.679, -11.86], [-4.003, 7.007, -11.45], [-5.943, -3.469, -11.193], [-2.064, 10.362, -11.101], [-2.011, 3.486, -11.103], [-4.002, 0.062, -10.966], [-6.066, 3.5, -10.946], [-7.842, 0.066, -10.858], [-4.012, 6.961, -8.842], [-6.001, -3.486, -8.691], [-2.022, 10.389, -8.63], [-2.018, 3.464, -8.635], [-4.014, -0.002, -8.534], [-6.018, 3.494, -8.52], [-8.0, 0.001, -8.459], [-3.989, -2.353, -7.823], [-3.992, 4.686, -7.818], [-2.049, 8.086, -7.803], [-8.06, 4.638, -7.797], [-8.014, -2.359, -7.794], [-1.991, 1.156, -7.781], [-5.999, 1.175, -7.737], [-8.027, -2.317, -5.325], [-2.007, 8.11, -5.325], [-6.02, 1.158, -5.325], [-8.027, 4.634, -5.325], [-2.007, 1.158, -5.325], [-4.013, 4.634, -5.325], [-4.013, -2.317, -5.325], [-6.02, -1.158, -4.506], [-8.027, 2.317, -4.506], [-4.013, 2.317, -4.506], [-6.02, 5.793, -4.506], [-8.027, -4.634, -4.506], [-2.007, 5.793, -4.506], [-2.007, -1.158, -4.506], [-6.02, -1.158, -2.048], [-8.027, 2.317, -2.048], [-4.013, 2.317, -2.048], [-6.02, 5.793, -2.048], [-8.027, -4.634, -2.048], [-2.007, 5.793, -2.048], [-2.007, -1.158, -2.048], [-4.013, 0.0, -1.229], [-6.02, 3.476, -1.229], [-2.007, 3.476, -1.229], [-4.013, 6.951, -1.229], [-6.02, -3.476, -1.229], [-8.027, 0.0, -1.229], [-2.007, 10.427, -1.229], [-4.013, 0.0, 1.229], [-6.02, 3.476, 1.229], [-2.007, 3.476, 1.229], [-4.013, 6.951, 1.229], [-6.02, -3.476, 1.229], [-8.027, 0.0, 1.229], [0.0, 0.0, 1.229], [-2.007, 1.158, 2.048], [-4.013, 4.634, 2.048], [-8.027, -2.317, 2.048], [-2.007, 8.11, 2.048], [-4.013, -2.317, 2.048], [-6.02, 1.158, 2.048], [-8.027, 4.634, 2.048], [-2.007, 1.158, 4.506], [-4.013, 4.634, 4.506], [-8.027, -2.317, 4.506], [-2.007, 8.11, 4.506], [-4.013, -2.317, 4.506], [-6.02, 1.158, 4.506], [-8.027, 4.634, 4.506], [-8.027, -4.634, 5.325], [-2.007, 5.793, 5.325], [-6.02, -1.158, 5.325], [-8.027, 2.317, 5.325], [-2.007, -1.158, 5.325], [-4.013, 2.317, 5.325], [-6.02, 5.793, 5.325], [-8.031, -4.635, 7.737], [-4.03, 2.291, 7.797], [-6.041, -1.135, 7.797], [-8.003, 2.32, 7.797], [-2.053, 5.84, 7.808], [-5.962, 5.808, 7.809], [-2.033, -1.218, 7.808], [-2.006, 3.485, 8.486], [-6.02, -3.485, 8.487], [-0.017, -0.002, 8.488], [-6.001, 3.497, 8.652], [-8.061, 0.01, 8.654], [-4.014, -0.03, 8.656], [-4.018, 6.953, 8.847], [-1.998, 3.45, 10.901], [-6.055, -3.475, 10.902], [-8.021, -6.926, 10.903], [-5.938, 3.566, 11.143], [-8.155, 0.033, 11.145], [-3.991, -0.117, 11.149], [-4.02, 6.953, 11.46], [-6.032, 1.16, 11.794], [-8.032, 4.67, 11.957], [-8.068, -2.332, 11.958], [-1.987, 1.138, 11.961], [-3.825, 4.534, 12.169], [-4.206, -2.437, 12.174], [-2.028, 8.33, 12.176], [-6.463, -3.574, 13.878], [-1.714, 3.15, 13.879], [-7.9, -6.525, 13.882], [-4.69, 2.5, 13.987], [-5.537, -0.67, 13.988], [-7.86, 1.644, 13.989], [-8.036, -4.634, 15.05], [-6.028, 1.157, 15.185], [-6.895, -1.785, 15.176], [-8.145, 3.382, 15.176], [-3.046, 1.88, 15.177], [-5.051, 3.978, 15.321], [-8.96, 0.598, 15.326], [-4.076, -1.098, 15.324], [-5.084, -4.063, 15.321], [-0.993, -0.522, 15.323], [-1.978, 4.59, 15.321], [-4.022, 6.952, 15.37], [-2.356, -1.727, 16.307], [-5.366, 5.785, 16.306], [-2.341, 6.373, 16.31], [-1.402, 1.222, 16.48], [-6.39, -5.29, 16.479], [-8.291, -2.879, 16.478], [-6.442, 2.887, 16.521], [-7.322, -0.062, 16.525], [-4.326, 0.652, 16.525], [-9.418, 2.298, 16.596], [-3.35, 3.524, 16.593], [-5.321, -2.344, 16.596], [-6.707, 4.639, 17.85], [-5.66, -0.563, 17.904], [-6.69, -3.508, 17.886], [-7.735, -6.361, 17.889], [-2.713, 8.086, 17.854], [-7.701, 1.704, 17.904], [-8.704, -1.167, 17.853], [-1.657, 2.924, 17.886], [-2.674, 0.003, 17.852], [-3.65, -2.911, 17.852], [-3.695, 5.253, 17.852], [-4.722, 2.339, 17.9], [-8.04, -4.63, 19.253], [-9.038, 0.569, 19.251], [-2.011, 4.641, 19.243], [-3.022, 1.752, 19.254], [-4.01, -1.152, 19.253], [-1.02, -0.574, 19.244], [-4.023, 6.952, 19.215], [-5.042, 4.062, 19.246], [-6.028, 1.161, 19.274], [-7.022, -1.744, 19.258], [-5.03, -4.062, 19.241], [-8.049, 3.473, 19.258], [-6.366, -5.201, 20.609], [-7.368, -0.004, 20.614], [-8.377, -2.891, 20.612], [-1.354, 1.158, 20.608], [-2.337, -1.75, 20.609], [-9.374, 2.312, 20.61], [-2.356, 6.377, 20.606], [-3.367, 3.479, 20.601], [-4.342, 0.576, 20.615], [-5.352, -2.324, 20.608], [-5.364, 5.802, 20.599], [-6.366, 2.908, 20.614], [-1.697, 2.895, 21.971], [-2.67, 8.114, 21.978], [-3.696, 5.216, 21.963], [-4.7, 2.304, 21.978], [-5.697, -0.579, 21.985], [-2.673, -0.008, 21.978], [-3.688, -2.896, 21.974], [-6.71, 4.648, 21.974], [-7.694, 1.739, 21.984], [-8.708, -1.15, 21.975], [-6.714, -3.461, 21.982], [-7.704, -6.365, 21.975], [-8.076, -4.644, 23.353], [-9.002, 0.571, 23.355], [-2.05, 4.649, 23.324], [-3.011, 1.693, 23.362], [-4.019, -1.166, 23.324], [-0.972, -0.551, 23.362], [-4.022, 6.914, 23.349], [-5.046, 4.094, 23.327], [-6.017, 1.122, 23.37], [-7.051, -1.702, 23.351], [-5.032, -4.044, 23.372], [-8.035, 3.518, 23.332]]}, "structure_relaxed_in_r2scan": {"lattice_angstrom": [[-2.007, 10.427, 0.0], [-8.027, -6.951, 0.0], [0.491, -1.949, 41.275]], "species": ["Hf", "Hf", "Hf", "Hf", "Hf", "Hf", "Hf", "Hf", "Hf", "Hf", "Hf", "Hf", "N", "N", "N", "N", "N", "N", "N", "N", "N", "N", "N", "N", "Hf", "Hf", "Hf", "Hf", "Hf", "Hf", "Ge", "Ge", "Ge", "Ge", "Ge", "Ge", "Ge", "Ge", "Ge", "Ge", "Ge", "Ge", "Ge", "Ge", "Ge", "Ge", "Ge", "Ge", "Ge", "Ge", "Ge", "Ge", "Ge", "Ge", "Ge", "Ge", "Ge", "Ge", "Ge", "Ge", "Ge", "Ge", "Ge", "Ge", "Ge", "Ge", "Ge", "Ge", "Ge", "Ge", "Ge", "Ge", "Ge", "Ge", "Ge", "Ge", "Ge", "Ge", "Ge", "Ge", "Ge", "Ge", "Ge", "Ge", "Ge", "Ge", "Ge", "Ge", "Ge", "Ge", "Ge", "Ge", "Ge", "Ge", "Ge", "Ge", "Ge", "Ge", "Ge", "Ge", "Ge", "Ge", "Ge", "Ge", "Ge", "Ge", "Ge", "Ge", "Ge", "Ge", "Ge", "Ge", "Ge", "Ge", "Ge", "Ge", "Ge", "Ge", "Ge", "Ge", "Ge", "Ge", "Ge", "Ge", "Ge", "Ge", "Ge", "Ge", "Ge", "Ge", "Ge", "Ge", "Ge", "Ge", "Ge", "Ge", "Ge", "Ge", "Ge", "Ge", "Ge", "Ge", "Hf", "Hf", "Hf", "Hf", "Hf", "Hf", "N", "N", "N", "N", "N", "N", "N", "N", "N", "N", "N", "N", "Hf", "Hf", "Hf", "Hf", "Hf", "Hf", "Hf", "Hf", "Hf", "Hf", "Hf", "Hf", "N", "N", "N", "N", "N", "N", "N", "N", "N", "N", "N", "N", "Hf", "Hf", "Hf", "Hf", "Hf", "Hf", "Hf", "Hf", "Hf", "Hf", "Hf", "Hf", "N", "N", "N", "N", "N", "N", "N", "N", "N", "N", "N", "N", "Hf", "Hf", "Hf", "Hf", "Hf", "Hf", "Hf", "Hf", "Hf", "Hf", "Hf", "Hf", "N", "N", "N", "N", "N", "N", "N", "N", "N", "N", "N", "N"], "cartesian_positions_angstrom": [[-2.811, 0.179, -16.691], [-6.83, 4.848, -16.677], [-8.888, -0.95, -16.695], [-3.925, 5.352, -16.673], [-7.756, -6.184, -16.626], [-5.862, -0.338, -16.602], [-2.82, 8.372, -16.602], [-6.908, -3.2, -16.587], [-4.792, 2.453, -16.536], [-1.839, 3.114, -16.498], [-7.852, 1.967, -16.481], [-3.868, -2.689, -16.457], [-4.17, -0.911, -15.455], [-4.14, 7.13, -15.47], [-1.125, -0.294, -15.441], [-5.203, 4.215, -15.433], [-5.25, -3.855, -15.423], [-7.248, -1.443, -15.419], [-2.245, 4.928, -15.427], [-8.162, -4.477, -15.306], [-3.102, 1.816, -15.27], [-9.253, 0.7, -15.242], [-8.08, 3.772, -15.215], [-6.158, 1.329, -15.14], [-2.659, 6.499, -14.233], [-6.382, -4.884, -14.1], [-1.43, 1.189, -14.097], [-7.561, 0.04, -14.003], [-4.429, 0.508, -13.984], [-6.296, 3.23, -13.98], [-2.119, -0.962, -12.178], [-6.088, 5.651, -12.186], [-5.972, -1.076, -11.988], [-4.095, 2.415, -11.981], [-8.055, 2.289, -11.965], [-1.718, 5.813, -11.835], [-8.057, -4.663, -11.835], [-4.036, 7.005, -11.36], [-5.972, -3.454, -11.161], [-2.054, 10.373, -11.053], [-2.033, 3.493, -11.067], [-4.01, 0.078, -10.976], [-6.084, 3.506, -10.946], [-7.889, 0.073, -10.863], [-4.022, 6.965, -8.783], [-6.007, -3.48, -8.663], [-2.021, 10.395, -8.597], [-2.018, 3.468, -8.607], [-4.018, 0.006, -8.543], [-6.021, 3.489, -8.523], [-8.001, 0.008, -8.461], [-3.997, -2.339, -7.816], [-3.999, 4.675, -7.81], [-2.039, 8.088, -7.794], [-8.051, 4.637, -7.791], [-8.015, -2.347, -7.791], [-1.996, 1.157, -7.776], [-5.999, 1.175, -7.737], [-8.027, -2.317, -5.325], [-2.007, 8.11, -5.325], [-6.02, 1.158, -5.325], [-8.027, 4.634, -5.325], [-2.007, 1.158, -5.325], [-4.013, 4.634, -5.325], [-4.013, -2.317, -5.325], [-6.02, -1.158, -4.506], [-8.027, 2.317, -4.506], [-4.013, 2.317, -4.506], [-6.02, 5.793, -4.506], [-8.027, -4.634, -4.506], [-2.007, 5.793, -4.506], [-2.007, -1.158, -4.506], [-6.02, -1.158, -2.048], [-8.027, 2.317, -2.048], [-4.013, 2.317, -2.048], [-6.02, 5.793, -2.048], [-8.027, -4.634, -2.048], [-2.007, 5.793, -2.048], [-2.007, -1.158, -2.048], [-4.013, 0.0, -1.229], [-6.02, 3.476, -1.229], [-2.007, 3.476, -1.229], [-4.013, 6.951, -1.229], [-6.02, -3.476, -1.229], [-8.027, 0.0, -1.229], [-2.007, 10.427, -1.229], [-4.013, 0.0, 1.229], [-6.02, 3.476, 1.229], [-2.007, 3.476, 1.229], [-4.013, 6.951, 1.229], [-6.02, -3.476, 1.229], [-8.027, 0.0, 1.229], [0.0, 0.0, 1.229], [-2.007, 1.158, 2.048], [-4.013, 4.634, 2.048], [-8.027, -2.317, 2.048], [-2.007, 8.11, 2.048], [-4.013, -2.317, 2.048], [-6.02, 1.158, 2.048], [-8.027, 4.634, 2.048], [-2.007, 1.158, 4.506], [-4.013, 4.634, 4.506], [-8.027, -2.317, 4.506], [-2.007, 8.11, 4.506], [-4.013, -2.317, 4.506], [-6.02, 1.158, 4.506], [-8.027, 4.634, 4.506], [-8.027, -4.634, 5.325], [-2.007, 5.793, 5.325], [-6.02, -1.158, 5.325], [-8.027, 2.317, 5.325], [-2.007, -1.158, 5.325], [-4.013, 2.317, 5.325], [-6.02, 5.793, 5.325], [-8.03, -4.634, 7.74], [-4.02, 2.296, 7.793], [-6.04, -1.142, 7.792], [-8.008, 2.327, 7.794], [-2.052, 5.834, 7.809], [-5.966, 5.811, 7.808], [-2.021, -1.214, 7.806], [-1.997, 3.485, 8.507], [-6.018, -3.49, 8.5], [-0.014, 0.004, 8.506], [-5.996, 3.493, 8.624], [-8.054, 0.011, 8.624], [-4.01, -0.031, 8.621], [-4.013, 6.951, 8.836], [-2.011, 3.456, 10.923], [-6.043, -3.473, 10.913], [-8.023, -6.932, 10.921], [-5.949, 3.561, 11.108], [-8.147, 0.019, 11.107], [-3.988, -0.109, 11.104], [-4.019, 6.955, 11.431], [-6.023, 1.152, 11.782], [-8.032, 4.662, 11.945], [-8.048, -2.336, 11.95], [-1.99, 1.143, 11.954], [-3.844, 4.529, 12.152], [-4.199, -2.413, 12.146], [-2.001, 8.309, 12.15], [-6.487, -3.585, 13.888], [-1.7, 3.127, 13.886], [-7.891, -6.496, 13.887], [-4.696, 2.514, 13.991], [-5.529, -0.678, 14.001], [-7.861, 1.645, 13.996], [-8.036, -4.631, 15.103], [-6.029, 1.154, 15.176], [-6.88, -1.779, 15.21], [-8.144, 3.371, 15.201], [-3.056, 1.89, 15.206], [-5.038, 3.97, 15.349], [-8.954, 0.61, 15.345], [-4.093, -1.103, 15.346], [-5.095, -4.063, 15.352], [-0.989, -0.517, 15.345], [-1.972, 4.583, 15.352], [-4.027, 6.953, 15.409], [-2.354, -1.716, 16.319], [-5.37, 5.779, 16.32], [-2.326, 6.374, 16.315], [-1.389, 1.225, 16.458], [-6.399, -5.29, 16.463], [-8.289, -2.893, 16.464], [-6.432, 2.868, 16.51], [-7.312, -0.04, 16.525], [-4.343, 0.652, 16.52], [-9.422, 2.294, 16.604], [-3.346, 3.531, 16.601], [-5.314, -2.349, 16.614], [-6.714, 4.645, 17.873], [-5.666, -0.576, 17.902], [-6.694, -3.499, 17.89], [-7.724, -6.362, 17.894], [-2.709, 8.085, 17.85], [-7.707, 1.72, 17.9], [-8.71, -1.174, 17.864], [-1.668, 2.918, 17.89], [-2.671, 0.007, 17.869], [-3.653, -2.909, 17.855], [-3.7, 5.246, 17.854], [-4.708, 2.341, 17.911], [-8.035, -4.627, 19.242], [-9.029, 0.571, 19.244], [-2.016, 4.644, 19.244], [-3.016, 1.737, 19.258], [-4.013, -1.163, 19.243], [-1.012, -0.585, 19.236], [-4.015, 6.958, 19.195], [-5.033, 4.055, 19.239], [-6.03, 1.154, 19.261], [-7.027, -1.732, 19.262], [-5.033, -4.04, 19.249], [-8.03, 3.47, 19.259], [-6.366, -5.216, 20.577], [-7.358, 0.006, 20.608], [-8.37, -2.892, 20.587], [-1.347, 1.158, 20.586], [-2.345, -1.738, 20.593], [-9.383, 2.325, 20.582], [-2.362, 6.381, 20.596], [-3.365, 3.484, 20.575], [-4.353, 0.58, 20.59], [-5.351, -2.313, 20.595], [-5.362, 5.793, 20.568], [-6.364, 2.9, 20.592], [-1.687, 2.905, 21.928], [-2.676, 8.119, 21.93], [-3.698, 5.216, 21.938], [-4.7, 2.328, 21.932], [-5.693, -0.579, 21.946], [-2.686, 0.011, 21.938], [-3.687, -2.898, 21.947], [-6.709, 4.639, 21.945], [-7.714, 1.742, 21.938], [-8.706, -1.152, 21.916], [-6.7, -3.479, 21.936], [-7.709, -6.358, 21.944], [-8.069, -4.641, 23.304], [-9.006, 0.566, 23.287], [-2.033, 4.653, 23.282], [-3.014, 1.702, 23.305], [-4.018, -1.164, 23.276], [-0.976, -0.573, 23.314], [-4.018, 6.922, 23.303], [-5.042, 4.098, 23.297], [-6.014, 1.128, 23.315], [-7.042, -1.708, 23.293], [-5.03, -4.034, 23.326], [-8.038, 3.503, 23.299]]}}], "run_times": ["structure search with the learned potential PET-MAD, 3 runs (118 to 232 atoms): 419 to 744 s each on 16 vCPUs (Intel Xeon).", "r²SCAN relaxation in our DFT code (232 atoms): 369 s on 60 vCPUs (AMD EPYC).", "r²SCAN single point in our DFT code (232 atoms): 2,338 s on 60 vCPUs (AMD EPYC)."]}